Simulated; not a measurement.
{"formula": "Sc14ZrNb", "space_group": "Amm2", "property": "relaxed structure and formation energy", "method": {"name": "r²SCAN", "program": "dft", "known_error": "On alloys and other crystals with few anions or none in our tests, it missed measured formation enthalpies by 0.05 eV per atom and volumes by 1.5% on average. Its competing phases and elements may have used any of our builds. Put on one zero, their energies agreed within 0.13 meV per atom in nine of ten, but about one magnetic run in fifty ended in another state."}, "notes": ["A learned potential took the relaxation's first steps, and DFT finished it. No distortion of lower symmetry was looked for, except any that an order of spins or orbitals brings, so the crystal may be unstable against one.", "The hull is built from a list of measured and predicted phases of these elements, in the same method. Most of those were relaxed by a learned potential and then loosely by DFT, which in a few left the potential's cell as it was.", "In our tests the cohesive energies of 22 transition metals missed by 0.4 eV per atom on average, and a compound carries its elements' errors in proportion.", "The states at the Fermi level are averaged over about 0.1 eV.", "A label such as Sc1 counts that element's sites, in the structure's order.", "Our list of phases has no other structure of this formula, so none was compared.", "r²SCAN can give a metal moments that are too large, or that the real one lacks, and can choose the wrong order."], "structure": {"cell": {"a": 9.92, "b": 7.819, "c": 9.976}, "sites": [["Sc", "2a", 0, 0, 0], ["Sc", "2a", 0, 0, 0.4489], ["Sc", "4c", 0.228, 0, 0.2234], ["Sc", "4c", 0.2773, 0, 0.6646], ["Sc", "4d", 0, 0.2051, 0.7234], ["Sc", "4e", 0.5, 0.2072, 0.1682], ["Sc", "8f", 0.2678, 0.21, 0.9365], ["Zr", "2b", 0.5, 0, 0.4452], ["Nb", "2b", 0.5, 0, 0.872]], "relaxed_in": "r²SCAN", "before_relaxation": {"source": "a calculated one from the Alexandria database", "space_group": "Amm2", "cell": {"a": 9.814, "b": 7.808, "c": 9.93}, "sites": [["Sc", "2a", 0, 0, 0], ["Sc", "2a", 0, 0, 0.451], ["Sc", "4c", 0.23, 0, 0.2242], ["Sc", "4c", 0.276, 0, 0.6647], ["Sc", "4d", 0, 0.205, 0.7234], ["Sc", "4e", 0.5, 0.209, 0.1669], ["Sc", "8f", 0.2684, 0.2108, 0.9365], ["Zr", "2b", 0.5, 0, 0.443], ["Nb", "2b", 0.5, 0, 0.87]]}}, "values": {"formation_energy_eV_per_atom": 0.078, "energy_above_hull_meV_per_atom": 79, "cohesive_energy_eV_per_atom": 4.2, "band_gap_eV": 0.0, "states_at_fermi_level_per_eV_per_atom": 0.87, "unenhanced_sommerfeld_coefficient_mJ_per_K2_per_mol_of_atoms": 2.04, "density_g_per_cm3": 3.49, "volume_Å3_per_atom": 24.18, "magnetic_order": "antiferromagnetic", "kind_of_order_is_decided_in_this_method": true, "net_moment_μB_per_formula_unit": 0.0, "dimensions_of_bonding": 3, "is_polar": true, "nearest_neighbours_Å": {"Sc–Nb": 2.9, "Sc–Zr": 3.11, "Sc–Sc": 3.13}, "neighbours": {"Sc1": "10 Sc (2 at 3.18, 6 at 3.19 and 2 at 3.21 Å)", "Sc2": "12 Sc at 3.17 to 3.50 Å", "Sc3": "10 Sc at 3.13 to 3.32 Å and 1 Zr at 3.49 Å", "Sc4": "1 Nb at 3.03 Å, 1 Zr at 3.11 Å and 9 Sc at 3.17 to 3.49 Å", "Sc5": "11 Sc at 3.17 to 3.40 Å", "Sc6": "2 Nb at 3.06 and 3.37 Å, 9 Sc at 3.18 to 3.59 Å and 2 Zr at 3.19 and 3.20 Å", "Sc7": "1 Nb at 2.90 Å, 10 Sc at 3.13 to 3.59 Å and 1 Zr at 3.23 Å", "Zr": "12 Sc at 3.11 to 3.49 Å", "Nb": "10 Sc at 2.90 to 3.37 Å"}, "shortest_distances_of_other_pairs_Å": {"Zr–Nb": 3.98}, "lowest_mixture_of_other_formulas": [{"formula": "Sc", "share_of_atoms": 0.867}, {"formula": "ScZr8", "space_group": "P6/mmm", "share_of_atoms": 0.07, "formation_energy_eV_per_atom": -0.02, "structure_is_by_analogy": true}, {"formula": "Nb", "share_of_atoms": 0.062}], "energy_above_that_mixture_meV_per_atom": 79}, "notes_on_the_results": {"notes": ["The formation energy is relative to hcp Sc (ferromagnetic in r²SCAN, unlike the real metal; the moments lower that metal by about 40 meV per Sc atom), ω-Zr (lower in r²SCAN than its usual form) and bcc Nb."]}, "run_times": {"relaxation_and_ground_state": ["The learned potential PET-MAD, first guess at the structure, which DFT may not use (16 atoms): 11 s on 4 vCPUs (AMD EPYC).", "r²SCAN single point, 2 runs (16 atoms): 34 s (144 k-points, light settings) and 69 s (32 k-points, spin-polarised) on 4 vCPUs (AMD EPYC).", "r²SCAN single point, 62 runs (spin-polarised): from 24 s (16 atoms, 144 k-points, light settings) to 5.2 min (32 atoms, 72 k-points, light settings) on 16 vCPUs, summing to 76 min.", "r²SCAN relaxation, 2 runs (spin-polarised, 6 steps): 79 s (16 atoms, 96 k-points) and 2.1 min (32 atoms, 54 k-points) on 16 vCPUs (AMD EPYC).", "r²SCAN single point with band energies (32 atoms, 120 k-points, bands at 93 k-points, spin-polarised): 4.7 min on 16 vCPUs (AMD EPYC).", "Together these used 23 vCPU-hours."]}}